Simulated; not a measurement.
{"formula": "K3WCl2F6", "space_group": "P-3m1", "property": "relaxed structure and formation energy", "method": {"name": "r²SCAN+U (U = 3 eV on W)", "program": "dft", "known_error": "On oxides and halides with a U in our tests, it missed measured formation enthalpies by 0.03 eV per atom and volumes by 1% on average. Its competing phases and elements may have used any of our builds. Put on one zero, their energies agreed within 0.13 meV per atom in nine of ten, but about one magnetic run in fifty ended in another state."}, "notes": ["The values with spin–orbit coupling rest on a further run, with no atom moved and the spins started along c. All the others leave it out.", "The hull is built from a list of measured and predicted phases of these elements, in the same method. Most of those were relaxed by a learned potential and then loosely by DFT, which in a few left the potential's cell as it was.", "The energies of the metals with a U, and of O₂, F₂ and Cl₂, each have a shift that is fitted to measured formation enthalpies.", "In our tests on fluorides of Cr and Co, the method favoured the metal's higher valence by about 0.2 eV per metal atom, which bears on the energy above the hull.", "The formation energy is relative to bcc K, W's fitted energy, Cl₂'s fitted energy and F₂'s fitted energy.", "Our list of phases has no other structure of this formula, so none was compared.", "Its gap is called direct or indirect in the zone of the magnetic cell, which is twice as large as the crystal's primitive cell and folds its bands.", "The formation energy isn't corrected for spin–orbit coupling.", "The gap in r²SCAN+U may be too narrow, but a U on Mo or W can also open a gap in a crystal that is really a metal.", "The magnetic orders were compared without spin–orbit coupling, which is strong on W, and can change which is lowest.", "r²SCAN+U can choose the wrong magnetic order, or give one to a crystal that really has none.", "A U can give moments to a compound with one d electron that really has none, as it does the metal SrVO₃, and VO₂, whose ions really pair."], "caution": "Some of these results are doubtful; see the notes after them.", "values": {"formation_energy_eV_per_atom": -2.676, "energy_above_hull_meV_per_atom": 34, "band_gap_eV": 2.17, "gap_is_direct": true, "least_direct_gap_eV": 2.17, "density_g_per_cm3": 3.36, "volume_Å3_per_atom": 20.02, "magnetic_order": "antiferromagnetic", "kind_of_order_is_decided_in_this_method": true, "net_moment_μB_per_formula_unit": 0.0, "band_gap_with_spin_orbit_eV": 2.03, "dimensions_of_bonding": 3, "is_polar": false, "nearest_neighbours_Å": {"W–F": 1.9, "K–F": 2.97, "K–Cl": 3.09}, "neighbours": {"K": "4 F at 2.97 Å and 4 Cl (2 at 3.09 and 2 at 3.24 Å) [KF₄Cl₄ hexagonal bipyramid]", "W": "6 F at 1.90 Å [WF₆ octahedron, angles 86 to 94°]", "Cl": "6 K (3 at 3.09 and 3 at 3.24 Å)", "F": "1 W at 1.90 Å and 2 K at 2.97 Å"}, "lowest_mixture_of_other_formulas": [{"formula": "K2WF7", "space_group": "P2_1/c", "share_of_atoms": 0.556, "formation_energy_eV_per_atom": -3.019, "structure_is_by_analogy": true}, {"formula": "KCl", "space_group": "Fm-3m", "share_of_atoms": 0.167, "formation_energy_eV_per_atom": -2.226, "structure_is_from": "the Materials Project"}, {"formula": "K2WF8", "space_group": "Pmn2_1", "share_of_atoms": 0.153, "formation_energy_eV_per_atom": -3.001, "structure_is_from": "our own calculations"}, {"formula": "K2WCl6", "space_group": "Fm-3m", "share_of_atoms": 0.125, "formation_energy_eV_per_atom": -1.629, "structure_is_from": "the Materials Project"}], "energy_above_that_mixture_meV_per_atom": 34}, "structure": {"cell": {"a": 8.029, "c": 4.304}, "sites": [["K", "3e", 0.5, 0, 0], ["W", "1b", 0, 0, 0.5], ["Cl", "2d", "1/3", "2/3", 0.4738], ["F", "6i", 0.1157, 0.8843, 0.7364]], "relaxed_in": "r²SCAN+U (U = 3 eV on W)", "before_relaxation": {"source": "a calculated one from the Alexandria database", "space_group": "C2/m", "cell": {"a": 15.7, "b": 7.728, "c": 4.625, "beta": 106.22}, "sites": [["K", "2a", 0, 0, 0], ["K", "4e", 0.25, 0.25, 0], ["W", "2d", 0, 0.5, 0.5], ["Cl", "4i", 0.1853, 0, 0.4352], ["F", "4i", 0.4058, 0, 0.6809], ["F", "8j", 0.0622, 0.3148, 0.7709]]}}, "notes_on_the_results": {"notes": ["DFT reaches this structure both by itself and after a learned potential has taken the relaxation's first steps. No distortion of lower symmetry was looked for, except any that an order of spins or orbitals brings, so the crystal may be unstable against one.", "The crystal's relaxation began in space group C2/m with 12 atoms in the primitive cell, and ended within 0.03 Å of the higher symmetry of space group P-3m1.", "Occupations of the d shells' natural orbitals, out of 1 for each spin, with U = 3 eV on W: W, majority 0.97, 0.32 × 2, 0.24 × 2 and minority 0.31 × 2, 0.23 × 2, 0.19.", "The electrons with a U may settle in several states, and this is the lowest that a search found in this cell."]}, "run_times": {"relaxation_and_ground_state": ["The learned potential PET-MAD, first guess at the structure, which DFT may not use (12 atoms): 15 s on 4 vCPUs (Intel Xeon).", "r²SCAN+U single point, 11 runs: from 8 s (12 atoms, 36 k-points, light settings) to 37 s (24 atoms, 16 k-points, spin-polarised, light settings) on 4 vCPUs (Intel Xeon), summing to 4.5 min.", "r²SCAN+U single point, 9 runs (spin-polarised): from 11 s (24 atoms, 24 k-points, light settings) to 38 s (24 atoms, 75 k-points) on 16 vCPUs (Intel Xeon), summing to 3.0 min.", "r²SCAN+U search for the lowest filling of the orbitals, 3 runs (spin-polarised, light settings): from 64 s (24 atoms, 6 k-points) to 2.7 min (12 atoms, 12 k-points) on 4 vCPUs (Intel Xeon), summing to 5.6 min.", "r²SCAN+U relaxation, 7 runs (spin-polarised): from 10 s (12 atoms, 32 k-points, 2 steps) to 40 s (24 atoms, 3×3×3 k-mesh, 13 steps) on 16 vCPUs (Intel Xeon), summing to 3.0 min.", "r²SCAN+U single point with band energies, 3 runs (24 atoms, spin-polarised): from 18 s (16 k-points, bands at 11 k-points) to 38 s (75 k-points, bands at 66 k-points) on 16 vCPUs (Intel Xeon), summing to 93 s.", "r²SCAN+U+SOC single point with band energies, 2 runs (24 atoms, 16 k-points): 71 s (bands at 11 k-points) and 98 s (with a search for the band edges over many further k-points) on 16 vCPUs (Intel Xeon).", "Together these used 3.4 vCPU-hours."]}}